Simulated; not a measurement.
{"formula": "NaGaSi2O6", "space_group": "C2/c", "property": "orbital make-up of the electronic states", "method": {"name": "r²SCAN, with Löwdin's projections of the states", "program": "our DFT code", "known_error": "In our tests on 61 crystals, our DFT code and VASP agreed within 0.05 eV on a centre and 1 point on a share nine times in ten, but another choice of orbitals often changes a share by 10 to 60% of itself, and typically moves a centre by 0.1 eV, or by 0.3 for an early metal's d and 0.7 for a metal's p."}, "notes": ["Our DFT code projects the states on free atoms' orbitals, made orthogonal by Löwdin's method, and our own script averages over energy, so counts and shares are approximate.", "A shell's centre is the mean energy of the middle 80% of its filled states, over all its element's atoms, and its marks are the means around their 10% and 90% points. Its count includes its share of the bonds, so a formally empty shell has one too.", "What a shell has below the lowest energy that is counted, as in the 2s bands of N, O and F, is left out, so its count can be short.", "Energies are from the valence-band top, and states are counted down to −12 eV, or −17 for Ga 4s. A shell may have gaps between its marks, so its centre is a mean and needn't be a level. Weight in a distant band can pull a mark far out, and the centre too.", "The shares of the highest filled and the lowest empty state are means over any states that are degenerate with them. Those within 0.3 eV can differ, since a flatter band nearby can outweigh that state.", "The remaining notes are on the crystal's structure and ground state.", "The gap in r²SCAN is typically 20 to 30% too narrow, by our tests."], "caution": "Some of these results are doubtful; see the notes after them.", "structure": {"cell": {"a": 9.566, "b": 8.696, "c": 5.277, "beta": 107.73}, "sites": [["Na", "4e", 0, 0.2001, 0.25], ["Ga", "4e", 0, 0.5976, 0.25], ["Si", "8f", 0.2087, 0.0913, 0.7668], ["O", "8f", 0.1121, 0.4215, 0.1341], ["O", "8f", 0.1408, 0.2592, 0.6965], ["O", "8f", 0.1472, 0.0098, 0.9914]], "relaxed_in": "r²SCAN", "starting_structure": "a measured one from the Crystallography Open Database"}, "values": {"filled_shells": {"Ga 4s": {"electrons_per_atom": 0.5, "centre_eV": -6.15, "lower_mark_eV": -7.4, "upper_mark_eV": -3.6}, "Ga 4p": {"electrons_per_atom": 0.8, "centre_eV": -3.95, "lower_mark_eV": -5.7, "upper_mark_eV": -1.9}, "Si 3p": {"electrons_per_atom": 0.9, "centre_eV": -4.37, "lower_mark_eV": -6.7, "upper_mark_eV": -1.6}, "O 2p": {"electrons_per_atom": 5.1, "centre_eV": -2.52, "lower_mark_eV": -6.1, "upper_mark_eV": -0.4}}, "shares_within_0.3_eV_of_the_valence_band_top_percent": {"O 2p": 97, "Si 3p": 1, "the rest": 2}, "shares_within_0.3_eV_of_the_conduction_band_bottom_percent": {"Ga 4s": 25, "O 2p": 5, "Si 3p": 3, "Ga 4p": 1, "the rest": 67}, "shares_of_the_highest_filled_state_percent": {"O 2p": 98, "the rest": 2}, "shares_of_the_lowest_empty_state_percent": {"Ga 4s": 24, "O 2p": 3, "Si 3p": 2, "the rest": 71}}, "ground_state": {"method": "r²SCAN", "program": "our DFT code", "energy_above_hull_meV_per_atom": 0, "magnetic_order": "none"}, "notes_on_the_results": {"notes": ["The rest of the states lies in shells that aren't named, such as most elements' outer s, or in no orbital, as between the atoms. At the conduction-band bottom it is so large that the named shells are a poor description. Most metals' empty p shells aren't projected on, so their neighbours' counts and shares take in part of that weight."]}, "run_times": {"this_property": ["Our DFT code, r²SCAN single point with density of states (20 atoms, 80 k-points, 891-point k-mesh for the density of states): 24 s on 16 vCPUs (AMD EPYC)."]}}